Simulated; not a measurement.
{"formula": "NiPdB", "space_group": "Fdd2", "property": "relaxed structure and formation energy", "method": {"name": "r²SCAN", "program": "dft", "known_error": "On alloys and other crystals with few anions or none in our tests, it missed measured formation enthalpies by 0.05 eV per atom and volumes by 1.5% on average. Its competing phases and elements may have used any of our builds. Put on one zero, their energies agreed within 0.13 meV per atom in nine of ten, but about one magnetic run in fifty ended in another state."}, "notes": ["A learned potential took the relaxation's first steps, and DFT finished it. No distortion of lower symmetry was looked for, except any that an order of spins or orbitals brings, so the crystal may be unstable against one.", "The hull is built from a list of measured and predicted phases of these elements, in the same method. Most of those were relaxed by a learned potential and then loosely by DFT, which in a few left the potential's cell as it was.", "In our tests the cohesive energies of 22 transition metals missed by 0.4 eV per atom on average, and a compound carries its elements' errors in proportion.", "The states at the Fermi level are averaged over about 0.1 eV.", "Our list of phases has no other structure of this formula, so none was compared."], "structure": {"cell": {"a": 8.468, "b": 9.696, "c": 6.308}, "sites": [["Ni", "16b", 0.0197, 0.1258, 0], ["Pd", "16b", 0.0797, 0.1253, 0.5769], ["B", "16b", 0.0596, 0.2307, 0.2739]], "relaxed_in": "r²SCAN", "before_relaxation": {"source": "a calculated one from the Alexandria database", "space_group": "Fdd2", "cell": {"a": 8.574, "b": 9.727, "c": 6.366}, "sites": [["Ni", "16b", 0.0201, 0.1259, 0], ["Pd", "16b", 0.0822, 0.1254, 0.579], ["B", "16b", 0.0596, 0.2303, 0.2747]]}}, "values": {"formation_energy_eV_per_atom": -0.215, "energy_above_hull_meV_per_atom": 67, "cohesive_energy_eV_per_atom": 5.2, "band_gap_eV": 0.0, "states_at_fermi_level_per_eV_per_atom": 0.39, "unenhanced_sommerfeld_coefficient_mJ_per_K2_per_mol_of_atoms": 0.92, "density_g_per_cm3": 9.02, "volume_Å3_per_atom": 10.79, "magnetic_order": "none", "dimensions_of_bonding": 3, "is_polar": true, "nearest_neighbours_Å": {"Ni–B": 2.02, "Pd–B": 2.17}, "neighbours": {"Ni": "4 B at 2.02 to 2.10 Å, 3 Ni (1 at 2.46 and 2 at 2.64 Å) and 4 Pd at 2.60 to 2.84 Å", "Pd": "3 B (1 at 2.17, 1 at 2.21 and 1 at 2.23 Å), 5 Ni at 2.60 to 2.94 Å and 5 Pd (2 at 2.64, 1 at 2.78 and 2 at 2.99 Å)", "B": "4 Ni at 2.02 to 2.10 Å and 3 Pd (1 at 2.17, 1 at 2.21 and 1 at 2.23 Å)"}, "lowest_mixture_of_other_formulas": [{"formula": "Ni2B", "space_group": "I4/mcm", "share_of_atoms": 0.5, "formation_energy_eV_per_atom": -0.288, "structure_is_from": "the Materials Project"}, {"formula": "Pd2B", "space_group": "Pnnm", "share_of_atoms": 0.5, "formation_energy_eV_per_atom": -0.277, "structure_is_from": "the Materials Project"}], "energy_above_that_mixture_meV_per_atom": 67}, "notes_on_the_results": {"notes": ["The formation energy is relative to ferromagnetic fcc Ni, fcc Pd (ferromagnetic in r²SCAN, unlike the real metal; the moments lower that metal by about 10 meV per Pd atom) and α-rhombohedral B.", "No lower state came from starting with parallel spins."]}, "run_times": {"relaxation_and_ground_state": ["The learned potential PET-OMat, first guess at the structure, which DFT may not use (12 atoms): 9 s on 4 vCPUs (AMD EPYC).", "r²SCAN single point, 4 runs (12 atoms): from 19 s (72 k-points, spin-polarised) to 39 s (288 k-points, spin-polarised, light settings) on 4 vCPUs (AMD EPYC), summing to 1.7 min.", "r²SCAN single point (12 atoms, 720 k-points): 14 s on 16 vCPUs (AMD EPYC).", "r²SCAN relaxation (12 atoms, 7×7×7 k-mesh, 6 steps): 14 s on 16 vCPUs (AMD EPYC).", "r²SCAN single point with band energies (12 atoms, 360 k-points, bands at 343 k-points): 14 s on 16 vCPUs (AMD EPYC).", "Together these used 19 vCPU-minutes."]}}